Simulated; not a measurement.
{"formula": "Ag3Sb2F18", "space_group": "P2_1/c", "property": "refractive index and optical absorption", "method": {"name": "r²SCAN+rVV10 by independent particles, moved to HSE06's gap, without excitons, local fields, phonons or spin–orbit coupling", "program": "dft", "known_error": "We have no test on magnets, and in our tests on 54 other crystals with direct gaps over 1.2 eV, it missed the refractive index measured below the gap by 3% on average."}, "notes": ["The onsets share the error of HSE06's gap. We have no test on such magnets, and in our tests on 44 magnetic insulators of 3d metals HSE06 missed the measured gap by 0.7 eV on average.", "Coordinates of k are in the reciprocal axes of the conventional cell.", "The remaining notes are on the crystal's structure and ground state.", "Without a U, the gap in r²SCAN+rVV10 of a compound with moments on an open d shell can be several times too narrow.", "r²SCAN+rVV10 can choose the wrong magnetic order, or give one to a crystal that really has none."], "caution": "Some of these results are doubtful; see the notes after them.", "values": {"refractive_index_at_long_wavelengths": 1.76, "electronic_permittivity": 3.09, "refractive_index_at_589_nm": 1.9, "refractive_index_at_589_nm_by_polarisation": {"nearly perpendicular to the bc plane": 1.62, "along b": 2.01, "at 3° from c": 2.05}, "birefringence_at_long_wavelengths": 0.296, "birefringence_at_589_nm": 0.437, "abbe_number": null, "onset_of_direct_absorption_at_1_per_μm_eV": 2.47, "onset_above_band_gap_eV": 0.01, "onset_of_direct_absorption_at_10_per_μm_eV": 2.47, "direct_absorption_at_589_nm_per_μm": 0, "efficiency_of_an_ideal_solar_cell_0.5_μm_thick_by_direct_absorption_percent": 10.3}, "structure": {"cell": {"a": 8.691, "b": 8.309, "c": 9.967, "beta": 120.62}, "sites": [["Ag", "2a", 0, 0, 0], ["Ag", "4e", 0.1766, 0.1686, 0.3694], ["Sb", "4e", 0.3569, 0.6307, 0.2184], ["F", "4e", 0.1066, 0.2103, 0.6889], ["F", "4e", 0.1443, 0.5215, 0.7437], ["F", "4e", 0.1558, 0.6337, 0.2444], ["F", "4e", 0.1945, 0.1365, 0.9865], ["F", "4e", 0.2116, 0.0222, 0.5435], ["F", "4e", 0.2395, 0.7082, 0.5652], ["F", "4e", 0.4461, 0.0486, 0.8481], ["F", "4e", 0.4646, 0.1159, 0.3338], ["F", "4e", 0.4818, 0.7198, 0.8793]], "relaxed_in": "r²SCAN+rVV10", "starting_structure": "a guess, made by putting other elements into another crystal's structure, and relaxing or resizing it with learned potentials"}, "ground_state": {"method": "r²SCAN+rVV10", "program": "dft", "energy_above_hull_meV_per_atom": 0, "magnetic_order": "antiferromagnetic"}, "notes_on_the_results": {"notes": ["Every transition is moved up by 1.55 eV, which makes the least direct gap 2.47 eV, as in HSE06. That is also its band gap.", "The transition across r²SCAN+rVV10's least direct gap, at the zone-boundary point k = (0.5, 0.5, −0.5), is forbidden or nearly so: its Kane energy 2|p|²/m is under 0.01 eV. No transition at that point up to 3.0 eV higher has a mean Kane energy of 1 eV. But absorption is strong just above that gap, so the transition across the least direct gap doesn't describe the edge.", "Up to 9 eV, the mean ε₂, smoothed by 0.1 eV, has peaks of 2.2 at 2.9 eV, 2.1 at 4.2 eV and 1.9 at 5.4 eV.", "The mean index doesn't rise from 656 nm to 486, where it is 1.86 and 1.58, so it has no Abbe number.", "Sunlight (AM1.5G) offers 6.6 mA/cm² above the band gap of 2.47 eV, of which a film 500 nm thick on a mirror, with no reflection at its front, absorbs 5.2. With only the radiative loss of a perfect absorber with that gap, a film's efficiency would be 10.3%. That is as uncertain as the absorption near the edge.", "The shift exceeds the gap that it corrects, so the strength of the absorption near the edge is uncertain. Where that absorption is strong, the index is uncertain too, even at long wavelengths. In a magnet one shift for all transitions is crude, and those within an ion's own shell, which colour many such crystals, are missing. Local fields would lower the index and the absorption most for light polarised perpendicular to its layers. In our tests on four layered semiconductors, that index less the one within the layers was 0.2 to 0.6 too high, so a large birefringence may be half the real one, and a small one many times too small or of the wrong sign. If p, d or f levels of Sb form a band edge, spin–orbit coupling mixes them, which can brighten a weak or forbidden transition, though not one that parity forbids."]}, "run_times": {"this_property": ["HSE06 single point with band energies (46 atoms, 20 k-points, bands at 8 k-points, spin-polarised): 2.3 min on 32 vCPUs (AMD EPYC).", "r²SCAN+rVV10 single point with independent-particle optics (46 atoms, 72 k-points, 36-point k-mesh for the optics, 347 bands, k·p interpolation between the k-points, spin-polarised): 3.1 min on 16 vCPUs (AMD EPYC).", "r²SCAN+rVV10 single point with independent-particle optics (46 atoms, 72 k-points, 1 k-point for the optics, 58 empty bands, spin-polarised): 3.4 min on 16 vCPUs (AMD EPYC).", "Together these used 3.0 vCPU-hours."]}}